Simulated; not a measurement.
{"material": "amorphous Sb₄₇Se₅₃", "family": "infrared chalcogenide glasses", "design": {"base": "Se", "second": "Sb", "second_percent": 47, "third": null, "third_percent": 0, "fourth": null, "fourth_percent": 0}, "nominal_atomic_percent": {"Sb": 47.0, "Se": 53.0}, "method": "One cell of this glass, which learned potentials quenched from the melt and DFT then relaxed. One cell's values scatter about the glass's. The melts were cooled under a load, which was chosen to bring six trial glasses near their measured densities. So fast a quench leaves more disorder than a real glass has, and the composition may really crystallise or unmix. VASP then calculated the cells in r²SCAN+rVV10 at one k-point, without spin. A cell counts as relaxed if no force is over 0.15 eV/Å. A learned potential proposes how the ions follow a strain or a field, and directions in which it slides are pinned. That can leave one cell's modulus a fifth too high. The moduli are Voigt's averages, an upper bound. Neighbours are counted within 0.4 Å of the sum of their covalent radii but not across four-membered rings, and their means are over the atoms. The mean bond length averages each kind of bond's median. The formation energy is from the elements' crystals and molecules, whose runs had their own cutoff and k-meshes, with no correction. The electrons' responses are plain r²SCAN's. The spectrum is of independent electrons on a finer mesh, with the empty bands raised by HSE06's shift. Tauc's line is fitted where α is 100,000 to 400,000 per cm. The index is at 1550 nm, from that spectrum alone. The index leaves out the defects' absorption, below the Tauc gap or under 0.25 eV in r²SCAN. A nearly gapless cell's index can be a fifth from the others'.", "check_against_measurements": {"summary": "Against measurements on chalcogenide films and glasses, this method's mean error, and its root-mean-square error in a change, were: density 3% low and 4% (32 cases, and 1 with no value); Young's modulus 14% low and 20% (32 cases); index 7% high and 11% (18 cases); dielectric constant κ 4% high and 24% (8 cases, and 2 with no value); Tauc gap 22% low and 29% (27 cases). Over amorphous materials of all sorts, they were 1% high and 2% for 50 bond lengths, and 1% high and 13% for 53 coordination numbers. Between like materials the Tauc gap did no better than predicting no change. There were too few cases to judge dielectric constant κ. No formation energy or thermal conductivity was compared.", "properties": {"density": {"bar": "met", "least_change_taken_as_resolved": "10%"}, "Young's modulus": {"bar": "missed, with an error in a change of 20%, against a bar of 13% and 44% for predicting no change", "least_change_taken_as_resolved": "22%"}, "refractive index": {"bar": "missed, with an error in a change of 11%, against a bar of 3.5% and 22% for predicting no change", "least_change_taken_as_resolved": "13%"}, "mean bond length": {"bar": "missed, with an error in a change of 2.7% among films, against a bar of 2% and 22% for predicting no change", "least_change_taken_as_resolved": "4%"}, "mean coordination number": {"bar": "missed, with an error in a change of 13% (15% among films), against a bar of 10% and 69% for predicting no change", "least_change_taken_as_resolved": "17%"}}, "failed": {"Tauc gap, between like materials": "an error in a change of 29%, against a bar of 9% and 24% for predicting no change"}}, "atoms_in_the_cell": {"Sb": 48, "Se": 54}, "density_g_per_cm3": 5.379, "youngs_modulus_gpa": 23.623, "mean_coordination": 2.647, "mean_bond_length_angstrom": 2.686, "formation_energy_ev_per_atom": -0.137, "bulk_modulus_gpa": 19.211, "shear_modulus_gpa": 9.12, "failures": [], "structure_from_the_learned_potential": {"cubic_cell_side_angstrom": 14.422, "positions_angstrom": {"Sb": [[8.621, 10.347, 9.986], [11.95, 13.996, 13.319], [4.223, 2.064, 6.541], [11.066, 4.407, 9.83], [4.852, 14.373, 13.867], [5.89, 13.09, 7.804], [11.704, 11.995, 11.213], [2.916, 9.081, 3.852], [2.839, 3.5, 0.378], [11.585, 1.871, 1.523], [3.306, 11.553, 12.377], [8.617, 10.373, 2.591], [5.708, 4.951, 9.804], [3.353, 6.697, 2.058], [2.865, 12.995, 8.735], [2.688, 4.69, 7.381], [8.947, 1.912, 0.399], [6.687, 8.657, 3.937], [11.412, 5.66, 0.375], [12.441, 12.583, 3.007], [6.777, 11.188, 0.441], [11.923, 12.148, 7.235], [11.333, 7.961, 6.493], [1.748, 0.653, 7.02], [0.239, 9.831, 14.406], [10.512, 3.202, 3.847], [7.802, 13.675, 11.809], [0.318, 12.199, 9.893], [8.564, 6.089, 12.369], [5.56, 9.305, 7.8], [3.385, 2.675, 3.751], [1.919, 8.01, 11.749], [14.253, 4.304, 7.299], [5.14, 12.627, 3.946], [14.083, 8.383, 8.907], [11.823, 1.861, 6.085], [1.894, 12.644, 2.015], [14.38, 5.154, 12.388], [0.128, 5.063, 3.422], [7.339, 4.553, 3.23], [8.7, 2.643, 7.83], [10.02, 9.983, 12.514], [8.531, 12.055, 6.757], [5.715, 8.4, 11.843], [4.854, 2.175, 10.46], [7.618, 6.176, 6.829], [14.099, 0.99, 11.944], [11.984, 8.781, 2.33]], "Se": [[12.953, 13.9, 5.504], [8.728, 4.539, 0.212], [10.815, 1.888, 9.226], [11.27, 6.529, 12.323], [9.94, 7.615, 1.275], [9.035, 12.116, 13.713], [6.411, 11.454, 10.826], [11.493, 8.608, 9.041], [9.932, 1.16, 12.512], [6.004, 0.281, 5.722], [2.753, 10.025, 10.249], [10.277, 4.78, 7.12], [2.168, 3.758, 12.286], [0.288, 2.913, 4.951], [6.341, 13.868, 1.549], [13.668, 7.255, 1.081], [11.921, 5.372, 3.651], [13.897, 7.425, 6.398], [0.309, 3.693, 1.154], [5.697, 2.292, 12.982], [6.94, 0.858, 9.488], [13.578, 0.128, 9.492], [5.969, 6.774, 2.004], [3.156, 13.946, 11.12], [12.172, 10.826, 0.64], [8.654, 4.008, 10.82], [7.901, 9.509, 6.586], [5.568, 5.742, 12.311], [5.7, 2.634, 2.515], [9.353, 0.867, 6.035], [10.438, 14.117, 2.435], [13.895, 8.922, 11.994], [14.162, 5.774, 9.818], [12.631, 3.189, 12.129], [2.611, 0.855, 0.424], [8.632, 6.944, 4.507], [0.741, 10.38, 3.017], [2.701, 13.665, 4.248], [11.359, 10.367, 5.412], [4.423, 10.465, 2.269], [14.317, 11.132, 7.522], [6.72, 4.009, 5.724], [8.133, 12.438, 4.169], [3.251, 5.876, 9.58], [4.437, 11.142, 6.245], [3.03, 8.843, 13.916], [7.594, 7.827, 10.036], [9.67, 13.165, 10.013], [5.052, 7.195, 6.441], [7.356, 8.659, 13.77], [1.407, 2.658, 8.761], [0.945, 12.201, 13.318], [3.245, 5.255, 4.265], [14.17, 14.151, 1.959]]}}, "structure_relaxed_by_dft": {"cubic_cell_side_angstrom": 14.614, "positions_angstrom": {"Sb": [[8.995, 10.523, 10.137], [12.087, 14.229, 13.522], [4.192, 2.174, 6.71], [11.063, 4.407, 9.808], [5.415, 14.292, 13.723], [6.08, 13.188, 7.678], [12.033, 12.146, 11.455], [2.92, 9.328, 3.809], [2.416, 3.44, 0.652], [11.591, 1.765, 1.554], [3.281, 11.874, 12.708], [8.775, 10.396, 2.656], [5.75, 5.02, 9.92], [3.361, 6.793, 2.257], [3.013, 13.349, 8.854], [2.431, 4.575, 7.62], [8.989, 1.902, 0.291], [6.821, 8.827, 4.192], [11.464, 5.687, 0.303], [12.736, 12.797, 3.084], [6.972, 11.122, 0.433], [12.24, 12.195, 7.274], [11.655, 7.989, 6.566], [1.692, 0.785, 7.264], [0.379, 9.987, 0.236], [10.581, 3.123, 3.87], [7.877, 13.713, 11.941], [0.514, 12.428, 9.961], [8.704, 6.19, 12.485], [5.814, 9.511, 7.929], [3.328, 2.896, 3.95], [2.133, 8.258, 11.963], [14.187, 4.765, 7.165], [5.176, 12.937, 3.762], [14.31, 8.3, 9.462], [11.855, 1.817, 6.176], [1.955, 13.504, 1.76], [14.448, 5.144, 12.635], [14.478, 5.179, 3.306], [7.267, 4.672, 3.305], [8.65, 2.488, 8.003], [10.289, 10.167, 12.735], [8.763, 12.303, 6.555], [5.916, 8.51, 11.925], [4.946, 2.231, 10.623], [7.78, 6.258, 6.942], [14.298, 0.96, 12.104], [12.173, 8.832, 2.3]], "Se": [[13.136, 14.097, 5.6], [8.876, 4.522, 0.249], [10.825, 1.851, 9.326], [11.363, 6.582, 12.412], [10.083, 7.703, 1.238], [9.15, 12.238, 13.922], [6.666, 11.484, 10.969], [11.746, 8.597, 9.138], [10.063, 1.109, 12.64], [5.97, 0.34, 5.778], [2.89, 10.346, 10.54], [10.355, 4.769, 7.207], [2.139, 3.92, 12.679], [0.098, 3.177, 5.082], [6.525, 13.997, 1.485], [13.8, 7.288, 0.999], [11.876, 5.364, 3.544], [14.17, 7.285, 6.207], [14.486, 3.569, 1.211], [5.756, 2.244, 13.123], [6.98, 0.846, 9.629], [13.743, 0.089, 9.646], [5.984, 6.933, 2.24], [3.215, 14.192, 11.329], [12.443, 10.959, 0.703], [8.738, 4.058, 10.978], [8.181, 9.716, 6.732], [5.622, 5.845, 12.388], [5.612, 2.732, 2.666], [9.374, 0.835, 6.096], [10.609, 14.172, 2.559], [14.194, 9.003, 12.015], [14.376, 5.73, 10.069], [12.822, 3.112, 12.28], [2.638, 0.886, 0.153], [8.755, 7.064, 4.619], [0.732, 10.387, 2.878], [2.872, 14.289, 4.051], [11.835, 10.379, 5.409], [4.496, 10.689, 2.283], [14.609, 11.232, 7.665], [6.693, 4.188, 5.807], [8.151, 12.561, 4.027], [3.249, 5.837, 9.704], [4.71, 11.26, 6.287], [3.064, 9.067, 14.209], [7.892, 7.852, 10.306], [10.078, 13.107, 10.038], [5.251, 7.398, 6.618], [7.396, 8.656, 14.03], [1.246, 2.669, 9.011], [0.856, 12.34, 13.583], [3.16, 5.509, 4.508], [14.228, 14.603, 2.011]]}}, "run_times": ["melt and quench on a learned NEP in LAMMPS, and an anneal on PET-MAD-S 1.6, 6 runs (98 to 102 atoms): 684 to 1,427 s each on 4 vCPUs (AMD EPYC, Intel Xeon).", "r²SCAN+rVV10 relaxation in VASP, 5 runs (98 to 102 atoms): 495 to 1,162 s each on 16 vCPUs (AMD EPYC, Intel Xeon).", "r²SCAN response to a field in VASP, 3 runs (98 to 102 atoms): 1,680 to 2,745 s each on 16 vCPUs (AMD EPYC).", "r²SCAN+rVV10 force constants in VASP, 3 runs (98 to 102 atoms): 375 to 525 s each on 16 vCPUs (AMD EPYC, Intel Xeon).", "r²SCAN+rVV10 elastic constants in VASP, 5 runs (98 to 102 atoms): 613 to 961 s each on 16 vCPUs (AMD EPYC, Intel Xeon).", "HSE06 levels in VASP, 3 runs (98 to 102 atoms): 153 to 184 s each on 16 vCPUs (AMD EPYC, Intel Xeon).", "r²SCAN optical spectrum in VASP, 3 runs (98 to 102 atoms): 559 to 777 s each on 16 vCPUs (AMD EPYC)."]}